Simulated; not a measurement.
{"formula": "RhGe", "space_group": "Pnma", "property": "relaxed structure and ground state", "method": {"name": "r²SCAN", "program": "dft", "in_general": "The crystal is relaxed with density functional theory in a plane-wave PAW code, using r²SCAN, a meta-GGA functional, with spin. DFT starts from a learned potential's guess (PET-MAD or PET-OMat) where that lies near the starting structure, and from the starting structure too where the guess goes far. A few collinear magnetic orders are tried wherever a moment survives, and the relaxation keeps the starting symmetry unless such an order lowers it. All this is at 0 K, for perfectly ordered crystals, without zero-point energy, spin–orbit coupling, a Hubbard U or long-range dispersion forces."}, "values": {"volume_Å3_per_atom": 15.11, "density_g_per_cm3": 9.65, "formation_energy_eV_per_atom": -0.558, "cohesive_energy_eV_per_atom": 5.22, "band_gap_eV": 0.0, "magnetic_order": "none"}, "structure": {"cell": {"a": 5.654, "b": 3.334, "c": 6.412}, "sites": [["Rh", "4c", 0.0043, 0.25, 0.204], ["Ge", "4c", 0.1925, 0.25, 0.5664]], "relaxed_in": "r²SCAN", "starting_structure": "a measured one from the Crystallography Open Database", "before_relaxation": {"space_group": "Pnma", "cell": {"a": 5.7, "b": 3.25, "c": 6.48}, "sites": [["Rh", "4c", 0.007, 0.25, 0.202], ["Ge", "4c", 0.191, 0.25, 0.564]]}}, "measured": ["Measured at an unlisted temperature: a = 5.700 Å, b = 3.250 Å and c = 6.480 Å (Wyckoff, Crystal Structures, volume 1, 1963; COD 9008941). The relaxed volume is 0.7% larger. In the measured cell, the relaxed fractional coordinates put every atom within 0.02 Å of its measured place."], "notes_on_the_results": {"notes": ["Relaxed RhGe: space group Pnma, 8 atoms in the primitive cell, 15.11 Å³ per atom, 9.65 g/cm³", "Neighbours: Rh has 6 Ge at 2.47 to 2.56 Å and 4 Rh (2 at 2.89 and 2 at 3.10 Å). Ge has 6 Rh at 2.47 to 2.56 Å and 2 Ge at 2.87 Å.", "Formation energy: −0.558 eV per atom, from fcc Rh (space group Fm-3m) and Ge (space group Fd-3m).", "Magnetism: no moments. No lower state came from starting with parallel spins.", "Band gap (r²SCAN): none, so it is a metal. The density of states at the Fermi level, averaged over about 0.1 eV, is 0.46 per eV per atom."]}, "run_times": {"this_calculation": ["r²SCAN single point, 5 runs (8 atoms): from 7 s (756 k-points) to 12 s (270 k-points, light settings) on 4 vCPUs, summing to 45 s.", "r²SCAN relaxation (8 atoms, 320 k-points, 6 steps): 14 s on 4 vCPUs (Intel Xeon 6975P-C).", "r²SCAN single point with band energies (8 atoms, 360 k-points, bands at 315 k-points): 38 s on 4 vCPUs (Intel Xeon Platinum 8259CL).", "Together these used 6.5 vCPU-minutes."]}}